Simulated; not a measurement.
{"formula": "Nb4AlC3", "space_group": "P6_3/mmc", "property": "relaxed structure and ground state", "method": {"name": "rev-vdW-DF2", "program": "VASP 6.6.1", "in_general": "The crystal is relaxed with density functional theory in VASP, a plane-wave PAW code, using rev-vdW-DF2, a nonlocal van der Waals functional, with spin. DFT starts from a learned potential's guess (PET-MAD or PET-OMat) where that lies near the starting structure, and from the starting structure too where the guess goes far. A few collinear magnetic orders are tried wherever a moment survives, and the relaxation keeps the starting symmetry unless such an order lowers it. All this is at 0 K, for perfectly ordered crystals, without zero-point energy, spin–orbit coupling or a Hubbard U. VASP gives the energies, forces and stresses, and our own optimiser moves the atoms and the cell, with the stress corrected for the finite cutoff."}, "values": {"volume_Å3_per_atom": 12.92, "density_g_per_cm3": 6.98, "formation_energy_eV_per_atom": -0.635, "band_gap_eV": 0.0, "magnetic_order": "none"}, "structure": {"cell": {"a": 3.138, "c": 24.241}, "sites": [["Nb", "4e", 0, 0, 0.1571], ["Nb", "4f", "1/3", "2/3", 0.0551], ["Al", "2c", "1/3", "2/3", 0.25], ["C", "2a", 0, 0, 0], ["C", "4f", "1/3", "2/3", 0.6084]], "relaxed_in": "rev-vdW-DF2", "starting_structure": "a calculated one from the Materials Project", "before_relaxation": {"space_group": "P6_3/mmc", "cell": {"a": 3.16, "c": 24.365}, "sites": [["Nb", "4e", 0, 0, 0.1572], ["Nb", "4f", "1/3", "2/3", 0.0552], ["Al", "2c", "1/3", "2/3", 0.25], ["C", "2a", 0, 0, 0], ["C", "4f", "1/3", "2/3", 0.6087]]}}, "notes_on_the_results": {"notes": ["Relaxed Nb₄AlC₃: space group P6_3/mmc, 16 atoms in the primitive cell, 12.92 Å³ per atom, 6.98 g/cm³", "Neighbours: Nb1 has 3 C at 2.16 Å, 3 Al at 2.89 Å and 9 Nb (3 at 3.07 and 6 at 3.14 Å). Nb2 has 6 C (3 at 2.23 and 3 at 2.25 Å) and 12 Nb (3 at 3.07, 6 at 3.14 and 3 at 3.23 Å) [NbC₆ octahedron]. Al has 6 Nb at 2.89 Å and 6 Al at 3.14 Å [anticuboctahedron]. C1 has 6 Nb at 2.25 Å. C2 has 6 Nb (3 at 2.16 and 3 at 2.23 Å).", "Formation energy: −0.635 eV per atom, from bcc Nb (space group Im-3m), fcc Al (space group Fm-3m) and graphite (space group P6_3/mmc).", "Magnetism: no moments. No lower state came from starting with parallel spins.", "Band gap (rev-vdW-DF2): none, so it is a metal. Its electrons could fill whole bands, but these overlap the next by at least 1.42 eV. The density of states at the Fermi level, averaged over about 0.1 eV, is 0.29 per eV per atom."]}, "run_times": {"this_calculation": ["VASP, rev-vdW-DF2 single point, 4 runs (16 atoms): from 45 s (36 k-points, spin-polarised, light settings) to 2.6 min (200 k-points, spin-polarised, light settings) on 32 vCPUs (AMD EPYC), summing to 6.8 min.", "The learned potential PET-OMat, finite-difference Hessian to precondition DFT's relaxation, 2 runs (16 atoms): 8 to 10 s each on 4 vCPUs (AMD EPYC).", "VASP, rev-vdW-DF2 relaxation, 2 runs (16 atoms): 4.1 min (338 k-points, 3 steps) and 6.2 min (200 k-points, 5 steps) on 32 vCPUs (AMD EPYC).", "VASP, rev-vdW-DF2 single point with band energies (16 atoms, 294 k-points, bands at 90 k-points): 3.4 min on 32 vCPUs (AMD EPYC).", "Together these used 11 vCPU-hours."]}}